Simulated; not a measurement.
{"formula": "La8CN3", "space_group": "C2/m", "property": "relaxed structure and formation energy", "method": {"name": "r²SCAN+rVV10", "program": "dft", "known_error": "On layered crystals in our tests, it missed measured formation enthalpies by 0.08 eV per atom and volumes by 1.9% on average. Its competing phases and elements may have used any of our builds. Put on one zero, their energies agreed within 0.13 meV per atom in nine of ten, but about one magnetic run in fifty ended in another state."}, "notes": ["The hull is built from a list of measured and predicted phases of these elements, in the same method. Most of those were relaxed by a learned potential and then loosely by DFT, which in a few left the potential's cell as it was.", "The states at the Fermi level are averaged over about 0.1 eV.", "A label such as La1 counts that element's sites, in the structure's order.", "The formation energy is relative to double hcp La, graphite and N₂ molecules.", "r²SCAN+rVV10 can give a metal moments that are too large, or that the real one lacks, and can choose the wrong order."], "caution": "Some of these results are doubtful; see the notes after them.", "structure": {"cell": {"a": 12.826, "b": 7.423, "c": 8.193, "beta": 125.87}, "sites": [["La", "4i", 0.248, 0, 0.2137], ["La", "4i", 0.2537, 0, 0.7879], ["La", "8j", 0.003, 0.2523, 0.7855], ["C", "2a", 0, 0, 0], ["N", "2b", 0, 0.5, 0], ["N", "4e", 0.25, 0.25, 0]], "relaxed_in": "r²SCAN+rVV10", "before_relaxation": {"source": "a calculated one from the Alexandria database", "space_group": "C2/m", "cell": {"a": 12.822, "b": 7.404, "c": 8.037, "beta": 122.82}, "sites": [["La", "4i", 0.2402, 0, 0.2103], ["La", "4i", 0.2624, 0, 0.7918], ["La", "8j", 0.0126, 0.2529, 0.7896], ["C", "2a", 0, 0, 0], ["N", "2b", 0, 0.5, 0], ["N", "4e", 0.25, 0.25, 0]]}}, "values": {"formation_energy_eV_per_atom": -0.848, "energy_above_hull_meV_per_atom": 17, "cohesive_energy_eV_per_atom": 5.51, "band_gap_eV": 0.0, "states_at_fermi_level_per_eV_per_atom": 0.49, "unenhanced_sommerfeld_coefficient_mJ_per_K2_per_mol_of_atoms": 1.16, "density_g_per_cm3": 6.12, "volume_Å3_per_atom": 26.34, "magnetic_order": "ferromagnetic", "kind_of_order_is_decided_in_this_method": false, "net_moment_μB_per_formula_unit": 1.91, "dimensions_of_bonding": 2, "is_polar": false, "nearest_neighbours_Å": {"La–N": 2.56, "La–C": 2.58}, "neighbours": {"La1": "2 N at 2.56 Å, 1 C at 2.58 Å and 9 La at 3.53 to 3.73 Å", "La2": "3 N at 2.56 Å and 9 La at 3.53 to 3.71 Å", "La3": "2 N at 2.56 and 2.57 Å, 1 C at 2.58 Å and 9 La at 3.54 to 3.75 Å", "C": "6 La at 2.58 Å [CLa₆ octahedron]", "N1": "6 La at 2.56 Å [NLa₆ octahedron]", "N2": "6 La (4 at 2.56 and 2 at 2.57 Å) [NLa₆ octahedron]"}, "lowest_mixture_of_other_formulas": [{"formula": "La4N3", "space_group": "R-3m", "share_of_atoms": 0.583, "formation_energy_eV_per_atom": -1.388, "structure_is_from": "OQMD"}, {"formula": "La2C", "space_group": "R-3m", "share_of_atoms": 0.25, "formation_energy_eV_per_atom": -0.22, "structure_is_by_analogy": true}, {"formula": "La", "share_of_atoms": 0.167}], "energy_above_that_mixture_meV_per_atom": 17}, "notes_on_the_results": {"notes": ["DFT reaches this structure both by itself and after a learned potential has taken the relaxation's first steps. No distortion of lower symmetry was looked for, except any that an order of spins or orbitals brings, so the crystal may be unstable against one.", "A rougher run with slight opposed spins ended close enough in energy to parallel spins that those may not be the lowest, so the kind of order isn't decided.", "Through their 1 C and 2 N, La1 and La3 each share edges with 3 La, and corners with 9 La (La–N/C–La 92 to 180°). Through its 3 N, La2 shares edges with 3 La, and corners with 9 La (La–N–La 92 to 180°).", "The strongest bonds, judged by their lengths, form layers, and the shortest contact between those is La–La at 4.25 Å.", "No other structure of this formula was found to lie lower."]}, "run_times": {"relaxation_and_ground_state": ["The learned potential PET-MAD, first guess at the structure, which DFT may not use (12 atoms): 13 s on 4 vCPUs (AMD EPYC).", "r²SCAN+rVV10 single point, 2 runs (12 atoms, 3×3×3 k-mesh, spin-polarised): 33 to 41 s each on 4 vCPUs (AMD EPYC).", "r²SCAN+rVV10 single point, 11 runs: from 10 s (12 atoms, 144 k-points, light settings) to 62 s (12 atoms, 294 k-points, spin-polarised) on 16 vCPUs (AMD EPYC), summing to 5.7 min.", "r²SCAN+rVV10 relaxation, 5 runs (12 atoms): from 9 s (5×5×5 k-mesh, 2 steps) to 94 s (5×5×5 k-mesh, spin-polarised, 9 steps) on 16 vCPUs, summing to 3.5 min.", "r²SCAN+rVV10 single point with band energies (12 atoms, 294 k-points, bands at 213 k-points, spin-polarised): 71 s on 16 vCPUs (AMD EPYC).", "Together these used 2.9 vCPU-hours."]}}